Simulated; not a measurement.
{"formula": "Ag2Mg(CO3)2", "space_group": "C2/m", "property": "spin–orbit splittings at the band edges", "method": {"name": "r²SCAN with spin–orbit coupling", "program": "dft", "known_error": "In our tests on 11 semiconductors with no atom heavier than tellurium, r²SCAN's split-off energies were typically 5% under the measured ones (in Carrier and Wei, arXiv:cond-mat/0403409), while its gaps are usually too narrow, and its spin splittings have had only one test against measurement (Sakano et al., arXiv:1205.3005)."}, "notes": ["The bands, and so the gap, were made self-consistent with spin–orbit coupling, with no atom moved.", "The crystal has an inversion, which with time reversal keeps every level twofold, so no band's spins are split.", "Coordinates of k are in the reciprocal axes of the conventional cell.", "The remaining notes are on the crystal's structure and ground state.", "r²SCAN puts Cu's and Ag's filled d levels too high, so such a compound's gap is typically 0.8 to 1.5 eV too narrow, and can close."], "structure": {"cell": {"a": 8.73, "b": 5.053, "c": 6.443, "beta": 120.96}, "sites": [["Ag", "4i", 0.1917, 0, 0.6352], ["Mg", "2a", 0, 0, 0], ["C", "4i", 0.4299, 0, 0.2218], ["O", "4i", 0.2756, 0, 0.1957], ["O", "8j", 0.0125, 0.2806, 0.2412]], "relaxed_in": "r²SCAN", "starting_structure": "a calculated one from the Alexandria database"}, "values": {"r²SCAN_gap_without_the_coupling_eV": 1.76, "r²SCAN_gap_with_the_coupling_eV": 1.74, "valence_top_at": "near k = (0.89, 0, −0.64)", "conduction_bottom_at": "Γ", "valence_spin_splitting_meV": 0, "valence_spin_splitting_coefficient_α_eV_Å": 0, "conduction_spin_splitting_meV": 0, "conduction_spin_splitting_coefficient_α_eV_Å": 0}, "ground_state": {"method": "r²SCAN", "program": "dft", "energy_above_hull_meV_per_atom": 50, "magnetic_order": "none"}, "notes_on_the_results": {"notes": ["Without the coupling, neither edge is a threefold level that lies clear of the other bands, so no split-off energy is given."]}, "run_times": {"this_property": ["r²SCAN+SOC single point with band energies (11 atoms, 72 k-points, with a search for the band edges over many further k-points): 15 s on 16 vCPUs (AMD EPYC)."]}}